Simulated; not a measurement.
{"material": "Sn(100) on Sr-ended SrZrO₃(101) (orthorhombic perovskite structure)", "family": "metal films on oxides and halides", "design": {"metal": "Sn(100)", "substrate": "SrZrO3(101):Sr"}, "interface": "Sn(100) on Sr-ended SrZrO₃(101) (orthorhombic perovskite structure)", "metal_structure": "β-tin", "model": "A clean film on a clean face, at 0 K. It is strained to a common cell with at least six of its atoms to a layer, and never to a smaller one or a multiple of that, even where the two lattices match, so it usually meets the face at many different sites. The work of adhesion is the work to part them, or twice the metal's surface energy if that is less. The contact angle follows from it by the Young–Dupré equation.", "method": "r²SCAN+rVV10 with PAW at 450 eV, in the DFT code. The learned potential PET-MAD searched for the face's reconstruction and the film's placing, and DFT relaxed the lowest that it found, with the ceramic's lower half held and the film's outer layers rigid. There is no dipole correction. Each material's crystal and surface energy, and an insulator's band edges, were calculated once beforehand, and aren't among this design's timed runs.", "check_against_measurements": {"summary": "The work of adhesion was compared with published wetting, mostly read at second hand (Harding 1970, Ogino 1973, Li 1992, Gladkikh 2015, and others). Nearly all is of liquid drops, whose works were divided by 0.78, the median ratio of the liquids' measured tensions to the calculated surface energies. On 46 pairs, changes were 0.73 J/m² off, against 0.84 for predicting none, but changes of substrate alone were no better than predicting none, and Fe, Co and Ni on silica came out about 1 J/m² too low. So the least change is supported only for a change of metal. A single contact angle, fitted to all pairs, does better, at 0.60. Pairs that reacted in the laboratory were left out, though some are allowed here, such as Ti on MgO. The angle was not scored, and the height and the barrier are unchecked. Three pairs that were found later, on Y₂O₃ and BaTiO₃, were missed by 0.4 to 0.6 J/m², and leave those figures nearly as they are. Only 16 of the listed crystals were compared, so the rest are unchecked, as are films of Sb, Bi and compounds.", "properties": {"work of adhesion": {"bar": "missed, with an error in a change of 0.73 J/m² where at most 0.45 was allowed, and 73% of signs right where 80% were needed", "least_change_taken_as_resolved": "0.8 J/m²"}}, "failed": {"a work of adhesion's change between two substrates": "an error in a change of 0.68 J/m², against a bar of 0.45 and 0.60 for predicting no change"}}, "known_limit": "The work to part is the strained film's, while the metal's surface energy is the unstrained one. The contact angle, the cap on the work of adhesion and any interface energy therefore mix the two, and may be biased where the strain changes the film's area by over 5%, as it does in this cell. The size of that bias wasn't calculated.", "warnings": ["This face's ending names its highest atoms, or an ionic crystal's highest cation, which needn't make up its whole outer plane.", "To fit the cell, the film is strained by over 7% in one direction, far more than a thick film would hold. The work to part is that strained film's, while the metal's surface energy, which sets the contact angle and caps the work of adhesion, is the unstrained one."], "work_of_adhesion_J_per_m2": 0.64, "work_to_part_J_per_m2": 0.64, "work_to_part_before_sides_relax_J_per_m2": 0.88, "work_to_part_by_PET_MAD_J_per_m2": 0.57, "given_back_as_sides_relax_J_per_m2": {"film": 0.18, "ceramic": 0.06}, "contact_angle_degrees": 86, "metal_surface_energy_J_per_m2": 0.59, "ceramic_surface_energy_mean_of_both_faces_J_per_m2": 1.44, "first_layer_above_highest_ceramic_atom_angstrom": 2.81, "first_layer_to_nearest_ceramic_atom": {"Sn–Sr": {"least_angstrom": 3.4, "mean_angstrom": 3.55, "film_atoms": 8, "film_atoms_near_the_least": 8, "near_means_within_angstrom": 0.35}, "Sn–O": {"least_angstrom": 2.29, "mean_angstrom": 3.32, "film_atoms": 8, "film_atoms_near_the_least": 3, "near_means_within_angstrom": 0.35}, "Sn–Zr": {"least_angstrom": 4.26, "mean_angstrom": 5.19, "film_atoms": 8, "film_atoms_near_the_least": 3, "near_means_within_angstrom": 0.35}}, "in_the_top_angstrom_of_a_cell_of_the_bare_face": "4 O and 4 Sr", "area_angstrom2": 67.2, "film_principal_strains": [-0.0123, -0.0817], "angle_as_laid_between_film_shortest_in_plane_bond_and_face_shortest_repeat_degrees": 30.9, "k_mesh": [3, 3, 1], "electron_barrier_with_HSE06_edges_eV": 1.53, "ceramic_HSE06_gap_on_its_mesh_eV": 5.34, "barrier_range_over_the_middle_atoms_eV": 0.8, "barrier_definition": "The bulk's HSE06 conduction edge, lined up on the electrostatic potential at the slab's middle atoms, less the slab's r²SCAN+rVV10 Fermi level. The range is the span of those atoms' line-ups. That span is between single sites of a thin, relaxed slab, and isn't the mean's error. In 173 test designs the innermost atoms alone moved the mean by at most about 0.25 eV.", "bulk_HSE06_and_r2SCAN_edges_seconds_on_16_CPUs": 61, "crystals": ["SrZrO₃ is indexed in Pnma, with a = 5.824 Å, b = 8.187 Å, c = 5.776 Å, as DFT relaxed it. It started from the Crystallography Open Database's entry 1528398, which PET-MAD relaxed first."], "structure_relaxed_by_PET_MAD": {"cell_angstrom": [[0.0, -8.187, 0.0], [8.203, 0.0, 0.0], [0.0, 0.0, 29.754]], "elements": ["Sr", "Sr", "O", "O", "O", "O", "Sr", "Sr", "O", "O", "O", "O", "Zr", "Zr", "Zr", "Zr", "O", "O", "O", "O", "Sr", "Sr", "O", "O", "O", "O", "Sr", "Sr", "O", "O", "O", "O", "Zr", "Zr", "Zr", "Zr", "O", "O", "O", "O", "Sn", "Sn", "Sn", "Sn", "Sn", "Sn", "Sn", "Sn", "Sn", "Sn", "Sn", "Sn", "Sn", "Sn", "Sn", "Sn", "Sn", "Sn", "Sn", "Sn", "Sn", "Sn", "Sn", "Sn", "Sn", "Sn", "Sn", "Sn", "Sn", "Sn", "Sn", "Sn"], "positions_angstrom": [[6.198, -6.216, 11.97], [1.957, -6.153, 12.002], [4.288, -3.78, 12.081], [4.388, -0.33, 11.956], [8.063, -4.498, 12.057], [8.067, -7.885, 12.092], [2.35, -1.952, 11.909], [6.221, -2.006, 11.872], [0.296, -2.057, 10.444], [2.106, -4.462, 10.23], [2.108, -7.866, 10.254], [4.516, -6.132, 10.183], [0.081, -0.029, 10.0], [0.073, -4.078, 10.016], [4.171, -8.202, 9.991], [4.147, -4.078, 9.996], [3.753, -2.062, 9.724], [6.213, -3.765, 9.798], [6.238, -0.328, 9.75], [8.0, -6.154, 9.681], [2.035, -6.141, 8.07], [6.082, -6.141, 8.014], [0.383, -3.769, 7.916], [0.383, -0.325, 7.916], [3.889, -4.418, 7.914], [3.889, -7.863, 7.914], [6.393, -2.047, 7.815], [2.253, -2.051, 7.576], [4.343, -2.051, 6.148], [6.255, -4.208, 6.286], [6.254, -8.082, 6.282], [0.217, -6.143, 6.198], [4.196, -8.124, 5.964], [0.126, -0.016, 5.985], [0.12, -4.082, 5.985], [4.192, -4.167, 5.963], [8.1, -2.052, 5.69], [2.16, -3.95, 5.731], [2.164, -0.163, 5.724], [4.224, -6.146, 5.5], [3.972, -8.222, 14.852], [6.106, -6.138, 15.335], [10.098, -10.362, 15.317], [8.102, -12.33, 14.269], [6.161, -10.2, 15.324], [8.171, -8.158, 14.362], [4.117, -12.229, 14.354], [10.178, -6.052, 15.383], [5.115, -11.136, 18.419], [7.175, -9.094, 17.929], [3.086, -5.0, 17.988], [9.211, -7.054, 18.4], [3.326, -8.832, 17.771], [5.349, -6.837, 18.538], [9.432, -10.936, 18.401], [7.366, -12.983, 17.691], [4.08, -8.093, 21.321], [6.131, -6.046, 21.321], [10.233, -10.14, 21.321], [8.182, -12.187, 21.321], [6.644, -9.628, 21.321], [8.695, -7.581, 21.321], [4.593, -11.675, 21.321], [10.745, -5.535, 21.321], [5.106, -11.164, 24.254], [7.157, -9.117, 24.254], [3.055, -5.023, 24.254], [9.207, -7.07, 24.254], [3.568, -8.605, 24.254], [5.619, -6.558, 24.254], [9.72, -10.652, 24.254], [7.669, -12.699, 24.254]]}, "structure_relaxed_by_DFT": {"cell_angstrom": [[0.0, -8.187, 0.0], [8.203, 0.0, 0.0], [0.0, 0.0, 29.754]], "elements": ["Sr", "Sr", "O", "O", "O", "O", "Sr", "Sr", "O", "O", "O", "O", "Zr", "Zr", "Zr", "Zr", "O", "O", "O", "O", "Sr", "Sr", "O", "O", "O", "O", "Sr", "Sr", "O", "O", "O", "O", "Zr", "Zr", "Zr", "Zr", "O", "O", "O", "O", "Sn", "Sn", "Sn", "Sn", "Sn", "Sn", "Sn", "Sn", "Sn", "Sn", "Sn", "Sn", "Sn", "Sn", "Sn", "Sn", "Sn", "Sn", "Sn", "Sn", "Sn", "Sn", "Sn", "Sn", "Sn", "Sn", "Sn", "Sn", "Sn", "Sn", "Sn", "Sn"], "positions_angstrom": [[6.188, -6.22, 11.935], [1.842, -6.16, 12.025], [4.353, -3.728, 12.041], [4.451, -0.343, 11.943], [8.028, -4.478, 12.044], [8.059, -7.865, 12.073], [2.372, -1.973, 11.869], [6.257, -2.041, 11.864], [0.297, -2.053, 10.436], [2.112, -4.44, 10.262], [2.116, -7.873, 10.269], [4.515, -6.131, 10.158], [0.081, -0.032, 9.997], [0.072, -4.079, 10.02], [4.177, -8.203, 9.992], [4.155, -4.077, 9.99], [3.766, -2.056, 9.686], [6.219, -3.774, 9.76], [6.246, -0.308, 9.72], [8.025, -6.152, 9.677], [2.035, -6.141, 8.07], [6.082, -6.141, 8.014], [0.383, -3.769, 7.916], [0.383, -0.325, 7.916], [3.889, -4.418, 7.914], [3.889, -7.863, 7.914], [6.393, -2.047, 7.815], [2.253, -2.051, 7.576], [4.343, -2.051, 6.148], [6.255, -4.208, 6.286], [6.254, -8.082, 6.282], [0.217, -6.143, 6.198], [4.196, -8.124, 5.964], [0.126, -0.016, 5.985], [0.12, -4.082, 5.985], [4.192, -4.167, 5.963], [8.1, -2.052, 5.69], [2.16, -3.95, 5.731], [2.164, -0.163, 5.724], [4.224, -6.146, 5.5], [3.84, -8.306, 14.649], [5.95, -6.287, 15.326], [10.028, -10.454, 15.286], [7.959, -12.425, 14.354], [5.948, -10.356, 15.391], [8.015, -8.304, 14.351], [3.97, -12.4, 14.244], [9.989, -6.202, 15.497], [5.182, -11.036, 18.502], [7.224, -8.998, 17.82], [3.153, -4.908, 17.908], [9.249, -6.943, 18.494], [3.218, -8.878, 17.594], [5.282, -6.87, 18.606], [9.385, -10.943, 18.544], [7.316, -12.984, 17.572], [4.093, -8.07, 21.386], [6.144, -6.023, 21.386], [10.245, -10.116, 21.386], [8.195, -12.163, 21.386], [6.657, -9.605, 21.386], [8.707, -7.558, 21.386], [4.606, -11.652, 21.386], [10.758, -5.511, 21.386], [5.119, -11.14, 24.32], [7.169, -9.093, 24.32], [3.068, -4.999, 24.32], [9.22, -7.046, 24.32], [3.581, -8.581, 24.32], [5.631, -6.534, 24.32], [9.733, -10.628, 24.32], [7.682, -12.675, 24.32]]}, "run_times": ["search of a film's placings with PET-MAD (72 atoms): 63 s on 16 vCPUs (AMD EPYC).", "r²SCAN+rVV10 relaxation of a slab, 5 runs (32 to 72 atoms): 60 to 295 s each on 16 vCPUs (AMD EPYC, Intel Xeon).", "r²SCAN+rVV10 levels of a slab (72 atoms): 55 s on 16 vCPUs (Intel Xeon)."]}